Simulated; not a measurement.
{"formula": "Rb2Re3S6", "space_group": "C2/c", "property": "spin–orbit splittings at the band edges", "method": {"name": "r²SCAN with spin–orbit coupling", "program": "dft", "known_error": "In our tests on 11 semiconductors with no atom heavier than tellurium, r²SCAN's split-off energies were typically 5% under the measured ones (in Carrier and Wei, arXiv:cond-mat/0403409), while its gaps are usually too narrow, and its spin splittings have had only one test against measurement (Sakano et al., arXiv:1205.3005)."}, "notes": ["The bands, and so the gap, were made self-consistent with spin–orbit coupling, with no atom moved.", "The crystal has an inversion, which with time reversal keeps every level twofold, so no band's spins are split.", "Coordinates of k are in the reciprocal axes of the conventional cell.", "The remaining notes are on the crystal's structure and ground state.", "The gap in r²SCAN is typically 20 to 30% too narrow, by our tests."], "values": {"r²SCAN_gap_without_the_coupling_eV": 1.63, "r²SCAN_gap_with_the_coupling_eV": 1.59, "valence_top_at": "zone-boundary point k = (1, 0, 0)", "conduction_bottom_at": "zone-boundary point k = (1, 0, 0)", "valence_spin_splitting_meV": 0, "valence_spin_splitting_coefficient_α_eV_Å": 0, "conduction_spin_splitting_meV": 0, "conduction_spin_splitting_coefficient_α_eV_Å": 0}, "structure": {"cell": {"a": 17.035, "b": 9.877, "c": 12.045, "beta": 91.45}, "sites": [["Rb", "4e", 0, 0.1264, 0.25], ["Rb", "4e", 0, 0.7183, 0.25], ["Rb", "8f", 0.1132, 0.2441, 0.0181], ["Re", "8f", 0.1578, 0.3453, 0.4786], ["Re", "8f", 0.2099, 0.1108, 0.4122], ["Re", "8f", 0.2096, 0.1693, 0.6253], ["S", "8f", 0.0318, 0.4664, 0.4296], ["S", "8f", 0.0892, 0.1339, 0.5159], ["S", "8f", 0.1516, 0.0711, 0.7943], ["S", "8f", 0.1663, 0.2868, 0.2854], ["S", "8f", 0.1657, 0.3946, 0.6734], ["S", "8f", 0.2394, 0.4608, 0.9436]], "relaxed_in": "r²SCAN", "starting_structure": "a calculated one from the Materials Project"}, "ground_state": {"method": "r²SCAN", "program": "dft", "energy_above_hull_meV_per_atom": 0, "magnetic_order": "none"}, "notes_on_the_results": {"notes": ["Without the coupling, neither edge is a threefold level that lies clear of the other bands, so no split-off energy is given."]}, "run_times": {"this_property": ["r²SCAN+SOC single point with band energies (44 atoms, 16 k-points, with a search for the band edges over many further k-points): 52 s on 16 vCPUs (AMD EPYC)."]}}